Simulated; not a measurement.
{"formula": "Cd3ZnO4", "space_group": "P-43m", "property": "shifts of the vibrations at Γ with pressure", "method": {"name": "harmonic modes at Γ, from force constants by perturbation theory in r²SCAN, in cells with 1% less and more volume, with the shape and atoms relaxed", "program": "The DFT code, with our own scripts for the modes and their slopes", "known_error": "In our tests on 14 insulators without moments, half of 62 measured slopes, all under 10 cm⁻¹ per GPa, were met within 0.4, and nine in ten within 1.1."}, "notes": ["A Grüneisen parameter is −d ln ν/d ln V, and a slope is that times the frequency over the bulk modulus, both at zero pressure and 0 K.", "In our tests, two codes' Grüneisen parameters differed by up to 0.15 for lines above 170 cm⁻¹, and mostly by up to 0.4 for those from 90 to 150, and none under 90 was compared. For a line near 90 cm⁻¹ that pressure softens fast, they were −5.9 and −4.4.", "Polar modes are taken at their transverse frequencies.", "The remaining notes are on the crystal's structure and ground state.", "The gap of an oxide of Zn, Cd, In or tetravalent Sn in r²SCAN is often half the real one."], "caution": "The crystal's structure or ground state is in some doubt; see the notes after the results.", "structure": {"cell": {"a": 4.935}, "sites": [["Cd", "3c", 0, 0.5, 0.5], ["Zn", "1a", 0, 0, 0], ["O", "4e", 0.2317, 0.2317, 0.2317]], "relaxed_in": "r²SCAN", "starting_structure": "a calculated one from the Alexandria database"}, "values": {"highest_mode_slope_cm-1_per_GPa": 6.5, "highest_mode_gruneisen_parameter": 1.5, "least_gruneisen_parameter_of_modes_from_50_cm-1": -2.7, "modes": [{"frequency_cm-1": 75, "symmetry": "T1", "allowed_in": "neither Raman nor infrared", "gruneisen_parameter": -2.7, "slope_cm-1_per_GPa": -1.7, "kinetic_energy_and_motion": "Cd 91%"}, {"frequency_cm-1": 94, "symmetry": "T2", "allowed_in": "Raman and infrared", "gruneisen_parameter": -1.7, "slope_cm-1_per_GPa": -1.3, "kinetic_energy_and_motion": "Cd 63%, Zn 30%"}, {"frequency_cm-1": 207, "symmetry": "T2", "allowed_in": "Raman and infrared", "gruneisen_parameter": 1.22, "slope_cm-1_per_GPa": 2.2, "kinetic_energy_and_motion": "Cd 54%, Zn 45%"}, {"frequency_cm-1": 348, "symmetry": "T2", "allowed_in": "Raman and infrared", "gruneisen_parameter": 1.89, "slope_cm-1_per_GPa": 5.6, "kinetic_energy_and_motion": "O 86%"}, {"frequency_cm-1": 411, "symmetry": "T1", "allowed_in": "neither Raman nor infrared", "gruneisen_parameter": 1.68, "slope_cm-1_per_GPa": 5.9, "kinetic_energy_and_motion": "O 91%"}, {"frequency_cm-1": 432, "symmetry": "T2", "allowed_in": "Raman and infrared", "gruneisen_parameter": 2.07, "slope_cm-1_per_GPa": 7.6, "kinetic_energy_and_motion": "O 91%; stretches Zn–O"}, {"frequency_cm-1": 475, "symmetry": "E", "allowed_in": "Raman", "gruneisen_parameter": 1.26, "slope_cm-1_per_GPa": 5.1, "kinetic_energy_and_motion": "O 100%"}, {"frequency_cm-1": 507, "symmetry": "A1", "allowed_in": "Raman", "gruneisen_parameter": 1.5, "slope_cm-1_per_GPa": 6.5, "kinetic_energy_and_motion": "O 100%; stretches Zn–O"}], "bulk_modulus_GPa": 117}, "ground_state": {"method": "r²SCAN", "program": "dft", "energy_above_hull_meV_per_atom": 85, "magnetic_order": "none"}, "notes_on_the_results": {"notes": ["A separate calculation of its harmonic spectrum, by frozen waves, found no imaginary mode at its own wavevectors.", "The remaining notes are on the crystal's structure and ground state.", "Another structure of this formula, one from Alexandria in space group Pmn2_1, lies 22 meV per atom below the crystal."]}, "run_times": {"this_property": ["r²SCAN relaxation in a fixed cell, 3 runs (8 atoms, 500 k-points): from 12 s (1 step) to 13 s (2 steps) on 4 vCPUs (AMD EPYC), summing to 38 s.", "r²SCAN DFPT Γ-point phonons with their ground state, 3 runs (8 atoms, 500 k-points): 22 to 41 s each on 16 vCPUs, summing to 93 s.", "Together these used 27 vCPU-minutes."]}}